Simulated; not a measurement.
{"formula": "Ti3Sn2O10", "space_group": "Cmm2", "property": "spin–orbit splittings at the band edges", "method": {"name": "r²SCAN with spin–orbit coupling", "program": "dft", "known_error": "In our tests on 11 semiconductors with no atom heavier than tellurium, r²SCAN's split-off energies were typically 5% under the measured ones (in Carrier and Wei, arXiv:cond-mat/0403409), while its gaps are usually too narrow, and its spin splittings have had only one test against measurement (Sakano et al., arXiv:1205.3005)."}, "notes": ["The bands, and so the gap, were made self-consistent with spin–orbit coupling, with no atom moved.", "The remaining notes are on the crystal's structure and ground state.", "The gap in r²SCAN is typically 20 to 30% too narrow, by our tests."], "structure": {"cell": {"a": 6.591, "b": 6.597, "c": 15.296}, "sites": [["Ti", "2a", 0, 0, 0], ["Ti", "2a", 0, 0, 0.192], ["Ti", "2a", 0, 0, 0.3916], ["Ti", "2a", 0, 0, 0.591], ["Ti", "2b", 0, 0.5, 0.0917], ["Ti", "2b", 0, 0.5, 0.6894], ["Sn", "2a", 0, 0, 0.791], ["Sn", "2b", 0, 0.5, 0.2893], ["Sn", "2b", 0, 0.5, 0.4926], ["Sn", "2b", 0, 0.5, 0.8946], ["O", "4d", 0.297, 0, 0.3909], ["O", "4d", 0.2999, 0, 0.1869], ["O", "4d", 0.2999, 0, 0.5951], ["O", "4d", 0.3011, 0, 0.9993], ["O", "4d", 0.3088, 0, 0.7879], ["O", "4e", 0, 0.1876, 0.2906], ["O", "4e", 0, 0.1877, 0.4907], ["O", "4e", 0, 0.1913, 0.8978], ["O", "4e", 0, 0.1941, 0.0935], ["O", "4e", 0, 0.1994, 0.6858]], "relaxed_in": "r²SCAN", "starting_structure": "a calculated one from the Materials Project"}, "values": {"r²SCAN_gap_without_the_coupling_eV": 2.2, "r²SCAN_gap_with_the_coupling_eV": 2.2, "valence_top_at": "Γ", "conduction_bottom_at": "Γ", "valence_spin_splitting_meV": 0, "valence_spin_splitting_coefficient_α_eV_Å": "under 0.05", "conduction_spin_splitting_meV": 0, "conduction_spin_splitting_coefficient_α_eV_Å": "under 0.05"}, "ground_state": {"method": "r²SCAN", "program": "dft", "energy_above_hull_meV_per_atom": 36, "magnetic_order": "none"}, "notes_on_the_results": {"notes": ["Without the coupling, neither edge is a threefold level that lies clear of the other bands, so no split-off energy is given.", "Spins at the valence edge: the band's two branches lie within 1 meV of each other. Near Γ they have no splitting that is linear in k, or one with a coefficient under 0.05 eV Å.", "Spins at the conduction edge: the band's two branches lie within 1 meV of each other. Near Γ they have no splitting that is linear in k, or one with a coefficient under 0.05 eV Å."]}, "run_times": {"this_property": ["r²SCAN+SOC single point with band energies (30 atoms, 32 k-points, with a search for the band edges over many further k-points): 2.1 min on 16 vCPUs (AMD EPYC)."]}}